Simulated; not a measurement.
{"series": "Selective deposition: a layer of each inhibitor on bare tetragonal W₂N(001), of the β-Mo₂N type", "what_changes": "the inhibitor", "about": "These values are gathered from the members' own records, and the series may have further members that aren't given here. A pair of members is compared in the methods that have both. The methods disagree on it if two put it in opposite orders, each by more than any stated margin, and it's otherwise too close to tell if one is within that margin. Signs are counted likewise. A percentage is null where the mean size is within the margin. Agreement between methods doesn't show that they're right.", "quantities": [{"quantity": "the energy of adding the first molecule, in eV", "methods_and_checks": ["Plane-wave PAW DFT on slabs in the DFT code, with no zero-point terms. Learned potentials proposed the packings, r²SCAN+rVV10 relaxed them, and any other method is a single point on those. Each energy is that of its own equation, and the full layer is by our own criterion. A lower packing may exist. This method's transition states missed our check against measurements: r²SCAN+rVV10 put 18 of 19, mostly of small molecules on silicon and metals, lower against the gas than experiments do, and was off by 0.38 eV on average (76% of their mean size, or 3.7 decades in a rate at 250 °C), and rev-vdW-DF2 by 0.30 eV (59%). A second check judged r²SCAN+rVV10's mean errors by pass marks that we fixed beforehand. Its measurements are mostly of small molecules, and its desorptions mostly of weakly bound ones, near 200 K. The 55 free-energy barriers to desorption from metals were 22% off, mostly too high, which passes, but is no better than guessing one value for all (rev-vdW-DF2 was 30% off, mostly too low, and misses). Without Au and Ag r²SCAN+rVV10's error is 32%, which would miss. The 31 on bare oxides and graphite were 18% off, which passes (rev-vdW-DF2 was 29% off, and misses). The 20 prefactors of desorption were 1.5 decades off, mostly too high, which only just passes, but is no better than guessing one value for all. The 16 free-energy barriers to a first reaction on metals were 26% off, mostly too low, which misses (rev-vdW-DF2 was 26% off, mostly too low, and misses). The 14 free-energy barriers to a layer's decomposition on metals were 51% off, mostly too high, which misses, and is no better than guessing one value for all (rev-vdW-DF2 was 50% off, and misses). The worst was four times too high, in a perfect layer that left its fragments no free site, and 3 more layers gave no value. The 10 chances that a precursor reacts at a collision were 4.2 decades off, too high in 8, which misses, and is no better than guessing one value for all (rev-vdW-DF2 was 4.0 decades off, too high in 8, and misses). About half of those references are our estimates from the dose that saturates a face, whereas the calculation is for its best site. The 12 chances that H₂ or CH₄ reacts at a collision with a metal were 1.6 decades off, too high in 12, which passes (rev-vdW-DF2 was 1.0 decades off, too high in 10, and passes). The 43 full layers' densities were 27% off, which misses. On metals the outcome was right for 42 of 43 molecules that react on heating, and 18 of 27 that leave whole, which misses. Another 5 of its slowest cases hadn't ended. No rate was checked for a precursor of Mo, Ru or Hf, on a native oxide, or for any precursor on a layer. The agreement is also counted without RPBE, for lack of a dispersion term. These are calculated steps on ideal slabs, and no forecast of whether or where a film grows, even where the methods agree. A rule that we built on such steps called 22 of 50 published cases of selective deposition rightly (44%), where always saying “no selectivity” gets 25."], "members": [{"member": "SiMe₃(NMe₂) [(dimethylamino)trimethylsilane]", "note": "SiMe₃(NMe₂) → SiC₅H₁₄N* + ½ H₂ (scission of one of its C–H bonds on the face's metal atoms), up to 2.0 per nm².", "r²SCAN+rVV10": -2.17, "rev-vdW-DF2": -1.74, "optB88-vdW": -1.8, "RPBE": 0.21}]}, {"quantity": "the mean energy of adding a molecule, up to the full layer, in eV", "methods_and_checks": ["Plane-wave PAW DFT on slabs in the DFT code, with no zero-point terms. Learned potentials proposed the packings, r²SCAN+rVV10 relaxed them, and any other method is a single point on those. Each energy is that of its own equation, and the full layer is by our own criterion. A lower packing may exist. This method's transition states missed our check against measurements: r²SCAN+rVV10 put 18 of 19, mostly of small molecules on silicon and metals, lower against the gas than experiments do, and was off by 0.38 eV on average (76% of their mean size, or 3.7 decades in a rate at 250 °C), and rev-vdW-DF2 by 0.30 eV (59%). A second check judged r²SCAN+rVV10's mean errors by pass marks that we fixed beforehand. Its measurements are mostly of small molecules, and its desorptions mostly of weakly bound ones, near 200 K. The 55 free-energy barriers to desorption from metals were 22% off, mostly too high, which passes, but is no better than guessing one value for all (rev-vdW-DF2 was 30% off, mostly too low, and misses). Without Au and Ag r²SCAN+rVV10's error is 32%, which would miss. The 31 on bare oxides and graphite were 18% off, which passes (rev-vdW-DF2 was 29% off, and misses). The 20 prefactors of desorption were 1.5 decades off, mostly too high, which only just passes, but is no better than guessing one value for all. The 16 free-energy barriers to a first reaction on metals were 26% off, mostly too low, which misses (rev-vdW-DF2 was 26% off, mostly too low, and misses). The 14 free-energy barriers to a layer's decomposition on metals were 51% off, mostly too high, which misses, and is no better than guessing one value for all (rev-vdW-DF2 was 50% off, and misses). The worst was four times too high, in a perfect layer that left its fragments no free site, and 3 more layers gave no value. The 10 chances that a precursor reacts at a collision were 4.2 decades off, too high in 8, which misses, and is no better than guessing one value for all (rev-vdW-DF2 was 4.0 decades off, too high in 8, and misses). About half of those references are our estimates from the dose that saturates a face, whereas the calculation is for its best site. The 12 chances that H₂ or CH₄ reacts at a collision with a metal were 1.6 decades off, too high in 12, which passes (rev-vdW-DF2 was 1.0 decades off, too high in 10, and passes). The 43 full layers' densities were 27% off, which misses. On metals the outcome was right for 42 of 43 molecules that react on heating, and 18 of 27 that leave whole, which misses. Another 5 of its slowest cases hadn't ended. No rate was checked for a precursor of Mo, Ru or Hf, on a native oxide, or for any precursor on a layer. The agreement is also counted without RPBE, for lack of a dispersion term. These are calculated steps on ideal slabs, and no forecast of whether or where a film grows, even where the methods agree. A rule that we built on such steps called 22 of 50 published cases of selective deposition rightly (44%), where always saying “no selectivity” gets 25."], "members": [{"member": "SiMe₃(NMe₂) [(dimethylamino)trimethylsilane]", "note": "SiMe₃(NMe₂) → SiC₅H₁₄N* + ½ H₂ (scission of one of its C–H bonds on the face's metal atoms), up to 2.0 per nm².", "r²SCAN+rVV10": -1.84, "rev-vdW-DF2": -1.45, "optB88-vdW": -1.55, "RPBE": 0.69}]}]}